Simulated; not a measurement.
{"property": "XPS core-level shifts at a defect", "host": "tetragonal SrTiO₃", "formula": "SrTiO3", "space_group": "I4/mcm", "defect": "F on a site of O", "symbol": "F_O(+1)", "charge": 1, "series": ["Core-level shifts of the host's atoms around a guest on a site of O in tetragonal SrTiO₃"], "method": "Every value is calculated by DFT, and not measured, in the plane-wave PAW program VASP 6.6.1. The cell has 130 sites, on a lattice from r²SCAN in our DFT code, with one mean-value k-point, a cutoff of 410 eV and the PAW files F, O, Sr_sv and Ti_sv. The start is the lowest state of this charge in an earlier search of many sites, shapes and spins, in r²SCAN and HSE06. Its relaxation is in the meta-GGA r²SCAN, as a closed shell. That state's bonds, charges and core levels are used to choose at most three atoms, within 5.5 Å of the defect. On that structure, r²SCAN, the screened hybrid HSE06 and the GGA PBEsol give each one's binding energy as the difference of two total energies (ΔSCF), without and with a whole core hole. Its electron leaves the cell, the valence electrons relax, and the atoms and the other core electrons are held. The hole has no spin, and there is no spin–orbit coupling. Such an energy holds a constant of the PAW file, so only its shift is given, from a reference in the same supercell. Our own code aligns each cell with the perfect one by its far atoms' core levels, and takes out the potential of a charged defect's images, as Kumagai and Oba's point charges (Phys. Rev. B 89, 195205) in the crystal's calculated static permittivity. Bader charges are from critic2, with the smooth valence density summed in the whole density's basins, so they can differ from all-electron ones. The warm-ups start from neutral atoms' density, which in a charged cell draws a harmless warning from VASP's mixer (BRMIX).", "definitions": "A positive shift is to a higher binding energy. It's that between two peaks of one sample, with one Fermi level, in the limit of few defects. A defect that moves the Fermi level also moves all the peaks together, which isn't counted. A charged defect's own potential is counted, with no screening by free carriers or by a nearby defect of the other sign. The initial-state part is from the Kohn–Sham core level in the ground state, and the screening part is the rest, which is negative where the electrons screen the hole better than at the reference. The final state is the one that an SCF with a closed shell reached, and there are no satellites, widths or intensities. Few atoms lie beside a dilute defect, so a shift doesn't show that its peak could be seen. A small v is a vacancy.", "lab_check": "This method missed its lab check, whose mark was a mean miss of 25%. On 36 shifts of a host's atom with one or two known bonds changed, r²SCAN's mean miss was 0.63 eV, or 56% of the measured shifts' mean size (59% in HSE06 and 52% in PBEsol). Of the 34 that were measured at 0.3 eV or more, it gave 33 the right sign and 1 almost no shift, but it gave the smaller shift of Si–H in silicon the wrong sign. All are lines of O, C, Si, Ge or As, so no metal's line was checked, and none was measured at a lone defect in a bulk crystal. They are of the same bond at a surface, at an interface or in a film, where its strain, screening and charge differ. Our shift was too large in 13 of the 14 where our defect was charged (mostly O–H), and too small in 15 of the 22 where it was neutral. On 6 shifts between two forms of a guest, mostly in heavily doped or implanted samples, r²SCAN's mean miss was 2.55 eV (89%), with every sign right. Most of that miss is from two shifts in SiO₂ between forms of opposite charge, which it made about 2.5 times too large.", "known_error": "In our tests in r²SCAN, a cell about twice as large moved 35 shifts at 16 charged defects by a mean 0.02 eV (1.5% of their mean size) and at most 0.08, and 12 shifts at 6 neutral ones by a mean 0.04 eV (6%) and at most 0.15, at a deep defect in silicon. A cutoff of 600 eV with harder PAW files for the light elements moved 20 shifts by a mean 0.01 eV (0.7%). Like atoms' core levels in the perfect cells differ by up to 0.04 eV, and mostly by under 0.01, so a shift of under 0.1 eV means little. Searching 61 defects again, with three times the random moves, found a lower state at 7 of their 183 stable charges (4%).", "notes": ["F's own line isn't given, as this defect is the reference for F's other forms in this crystal."], "lines": [{"line": "Ti 2p", "atom": "Ti3", "which": "the Ti whose bonds the defect changes most, or one of several such, which is on or near a site of its own, 2.1 Å from the nearest part of the defect", "neighbours_in_r²SCAN": "5 O at 1.81 to 1.98 Å and 1 F at 2.11 Å", "Bader_charge_in_r²SCAN_e": 2.27, "against": "the line of Ti in the perfect crystal", "shift_eV": {"r²SCAN": -0.03, "HSE06": -0.06, "PBEsol": -0.03}, "agreement_between_methods": "The three methods agree that it's within 0.1 eV of zero. They span 0.03 eV.", "parts_in_r²SCAN_eV": {"initial_state": -0.11, "screening": 0.08}, "alignment_and_images_included_in_r²SCAN_eV": 0.01, "reference_sites_in_r²SCAN": [{"neighbours": "6 O at 1.96 Å", "Bader_charge_e": 2.29}]}, {"line": "O 1s", "atom": "O18", "which": "of the O at and around the defect, the one with the largest initial-state shift, which is on or near a site of its own, 3.9 Å from the nearest part of the defect", "neighbours_in_r²SCAN": "2 Ti at 1.81 to 2.02 Å and 4 Sr at 2.68 to 2.91 Å", "Bader_charge_in_r²SCAN_e": -1.26, "against": "the line of O on the same kind of site in the perfect crystal", "shift_eV": {"r²SCAN": 0.51, "HSE06": 0.52, "PBEsol": 0.47}, "shift_from_the_mean_line_of_all_its_sites_eV": {"r²SCAN": 0.5, "HSE06": 0.51, "PBEsol": 0.47}, "agreement_between_methods": "The three methods agree on the sign. They span 0.05 eV, or 10% of their mean size.", "parts_in_r²SCAN_eV": {"initial_state": 0.44, "screening": 0.07}, "alignment_and_images_included_in_r²SCAN_eV": 0.01, "reference_sites_in_r²SCAN": [{"is_this_atom's": true, "share": 0.67, "neighbours": "2 Ti at 1.96 Å and 4 Sr at 2.67 to 2.85 Å", "Bader_charge_e": -1.31, "shift_from_the_mean_eV": 0.0}, {"share": 0.33, "neighbours": "2 Ti at 1.96 Å and 4 Sr at 2.76 Å", "Bader_charge_e": -1.31, "shift_from_the_mean_eV": 0.01}]}, {"line": "Sr 3d", "atom": "Sr4", "which": "the Sr whose bonds the defect changes most, or one of several such, which is on or near a site of its own, 2.7 Å from the nearest part of the defect", "neighbours_in_r²SCAN": "11 O at 2.66 to 2.86 Å and 1 F at 2.67 Å", "Bader_charge_in_r²SCAN_e": 1.64, "against": "the line of Sr in the perfect crystal", "shift_eV": {"r²SCAN": 0.12, "HSE06": 0.13, "PBEsol": 0.11}, "agreement_between_methods": "The three methods agree on the sign. They span 0.02 eV, or 17% of their mean size.", "parts_in_r²SCAN_eV": {"initial_state": 0.09, "screening": 0.03}, "alignment_and_images_included_in_r²SCAN_eV": 0.01, "reference_sites_in_r²SCAN": [{"neighbours": "12 O at 2.67 to 2.85 Å", "Bader_charge_e": 1.63}]}], "structure_in_r²SCAN": {"shape": "One F lies on a 6-fold site of O, with 2 Ti at 2.11 Å, 2 Sr at 2.67 to 2.69 Å and 6 O at 2.70 to 2.73 Å. The site of O that holds F is of kind 1 of 2, which has 2 Ti at 1.96 Å and 4 Sr at 2.67 to 2.85 Å in the perfect crystal.", "largest_force_eV_per_Å": 0.03, "triplet_above_the_closed_shell_at_this_structure_and_k_point_eV": 2.57, "nearest_and_most_shifted_atoms": {"columns": "atom, x, y and z (Å from the defect's middle), Bader charge (e), and initial-state shift (eV; O 1s, Sr 3d and Ti 2p) from its own site in the perfect crystal, or for one of the defect's own atoms from its reference", "rows": ["F1 0.000 0.000 0.000 -0.84 –", "Ti2 -1.356 1.614 0.015 +2.27 -0.11", "Ti3 1.615 -1.359 0.015 +2.27 -0.11", "Sr4 -1.265 -1.279 -1.970 +1.64 +0.09", "Sr5 -1.266 -1.282 1.994 +1.64 +0.07", "O6 0.166 -2.691 0.066 -1.30 +0.05", "O7 -2.697 0.168 0.023 -1.30 +0.05", "O8 1.466 -1.296 -1.897 -1.31 +0.02", "O9 -1.266 1.493 -1.898 -1.31 +0.03", "O10 -1.242 1.411 1.977 -1.31 +0.04", "O11 1.440 -1.208 1.977 -1.31 +0.04", "O12 2.734 0.197 0.023 -1.30 +0.03", "O13 0.197 2.736 0.064 -1.30 +0.04", "Sr14 1.504 1.501 -1.963 +1.63 +0.01", "Sr15 1.513 1.509 1.994 +1.63 -0.02", "O16 -2.591 -2.593 0.074 -1.30 +0.08", "O17 -2.574 2.957 0.078 -1.26 +0.43", "O18 2.958 -2.577 0.078 -1.26 +0.44", "O19 -5.470 0.032 0.003 -1.29 +0.15"]}, "primitive_cell_Å": ["-5.5178 0.0000 0.0000", "0.0000 -5.5178 0.0000", "2.7589 2.7589 3.9129"], "supercell_matrix": [[-2, 1, 0], [-1, -1, 1], [2, 1, 3]], "nearest_image_Å": 12.3}, "run_times": ["r²SCAN relaxation in VASP, with core levels and a triplet's single point (130 atoms): 1,159 s on 16 vCPUs (AMD EPYC).", "r²SCAN relaxation of the perfect cell in VASP, with core levels and Bader charges (130 atoms): 259 s on 16 vCPUs (AMD EPYC).", "r²SCAN single point in VASP, and its Bader charges in critic2, 2 runs (130 atoms): 278 to 336 s each on 16 vCPUs (AMD EPYC).", "r²SCAN single points without a core hole and with each, in VASP, from a semilocal warm-up, 4 runs (130 atoms): 279 to 1,080 s each on 16 vCPUs (AMD EPYC).", "HSE06 single point without a core hole, in VASP, from a semilocal warm-up, 2 runs (130 atoms): 862 to 1,361 s each on 16 vCPUs (AMD EPYC).", "HSE06 single point with a core hole, in VASP, from a semilocal warm-up, 7 runs (130 atoms): 908 to 2,825 s each on 16 vCPUs (AMD EPYC, Intel Xeon).", "PBEsol single points without a core hole and with each, in VASP, from a semilocal warm-up, 4 runs (130 atoms): 173 to 727 s each on 16 vCPUs (AMD EPYC).", "PBEsol single point without a core hole, in VASP, from a semilocal warm-up (130 atoms): 203 s on 16 vCPUs (AMD EPYC)."]}